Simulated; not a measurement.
{"formula": "LiAg2InCl6", "space_group": "R3", "property": "Bader charges", "method": {"name": "r²SCAN, with Bader's analysis of the density", "program": "our DFT code", "known_error": "In our tests on over 100 crystals, our DFT code's and VASP's mean charges of an element differed by 0.01 e in the median, and by about 0.3 e at most, in perchlorates, where our DFT code's match a calculation with all the electrons."}, "notes": ["A Bader charge is not an oxidation state: in a salt it's usually smaller, and in an alloy it also counts how the atoms share the space.", "Our own script averages the atoms' charges, and gives any maximum of the density on a bond between two like atoms of a non-metal or metalloid to those atoms.", "The remaining notes are on the crystal's structure and ground state.", "r²SCAN puts Cu's and Ag's filled d levels too high, so such a compound's gap is typically 1 to 2 eV too narrow, and can close."], "structure": {"cell": {"a": 6.699, "c": 17.528}, "sites": [["Li", "3a", 0, 0, 0], ["Ag", "3a", 0, 0, 0.2151], ["Ag", "3a", 0, 0, 0.726], ["In", "3a", 0, 0, 0.51], ["Cl", "9b", 0.0013, 0.377, 0.7642], ["Cl", "9b", 0.0154, 0.6365, 0.264]], "relaxed_in": "r²SCAN", "starting_structure": "a calculated one from the Alexandria database"}, "values": {"mean_charges_e": {"Li": 0.92, "Ag": 0.63, "In": 1.75, "Cl": -0.66}, "mean_basin_volumes_Å3": {"Li": 3.9, "Ag": 20.9, "In": 13.6, "Cl": 28.0}}, "ground_state": {"method": "r²SCAN", "program": "our DFT code", "energy_above_hull_meV_per_atom": 13, "magnetic_order": "none"}, "run_times": {"this_property": ["Our DFT code, r²SCAN single point with Bader charges (10 atoms, 6×6×6 k-mesh): 29 s on 4 vCPUs (Intel Xeon)."]}}